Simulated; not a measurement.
{"formula": "Ir5ZnIn2B2", "space_group": "P4/mbm", "property": "pair of antisites", "of": {"defect": "In and Zn on each other's sites", "charge": 0}, "method": {"name": "r²SCAN supercell, relaxed in a fixed cell", "program": "dft", "known_error": "It wasn't checked against measurement; in our tests larger cells changed it by up to 0.52 eV, and may change it by more where the two atoms aren't neighbours or leave their sites."}, "notes": ["Two nearby atoms of unlike elements, from among B, In, Ir and Zn, were exchanged in a supercell of 80 atoms that repeats every 11.2 Å, and all atoms were relaxed in the fixed cell.", "An element's sites are numbered in the order in which the structure lists them.", "The values leave out spin–orbit coupling."], "structure": {"cell": {"a": 9.559, "c": 2.957}, "sites": [["Ir", "2c", 0, 0.5, 0.5], ["Ir", "8j", 0.0705, 0.2166, 0.5], ["Zn", "2a", 0, 0, 0], ["In", "4g", 0.1779, 0.6779, 0], ["B", "4g", 0.3736, 0.8736, 0]], "relaxed_in": "r²SCAN", "starting_structure": "a calculated one from the Alexandria database"}, "values": {"energy_to_exchange_two_nearby_atoms_eV": 0.25}, "ground_state": {"method": "r²SCAN", "program": "dft", "energy_above_hull_meV_per_atom": 58, "magnetic_order": "none"}, "notes_on_the_results": {"notes": ["The cheapest pair that stays exchanged is In–Zn (3.52 Å), whose exchange takes 0.25 eV.", "The mean distance to the atoms that were nearest to each site goes from 2.86 to 2.84 Å with Zn on In's site (6 Ir, 2 In and 3 B, which end at 2.61 to 3.18 Å) and from 2.63 to 2.70 Å with In on Zn's site (8 Ir). Those atoms are each site's nearest before the swap, and needn't be so afterwards.", "A learned potential (PET-OMat) gave DFT its first guesses, and found no other low minimum by pushing the atoms around this pair, leaving aside any in which it goes back. Also relaxed: B–In (4.18 Å), 2.92 eV higher. B–Ir2 (2.17 Å), B–In (2.95 Å), B–In (2.65 Å) and B–Ir2 (4.71 Å) don't count, since on relaxing one of the two atoms goes back to its own site, or to another site of its element, or a like atom takes the site that it left. Further pairs were relaxed only with that potential, which puts Ir2–Zn (2.63 Å), In–Ir2 (2.85 Å), In–Ir2 (2.97 Å) and 7 more higher, though it can misrank them, but can't rule out B–Ir2 (4.62 Å)."]}, "run_times": {"this_property": ["The learned potential PET-OMat, relaxations of a supercell with an antisite pair, 2 runs (80 atoms): 76 s (11 defect positions) and 77 s (6 defect positions) on 16 vCPUs.", "r²SCAN relaxation in a fixed cell, 8 runs (80 atoms, 3×3×3 k-mesh): from 87 s (5 steps) to 10 min (16 steps) on 16 vCPUs (Intel Xeon), summing to 39 min.", "r²SCAN single point, 17 runs: from 23 s (20 atoms, 500 k-points) to 12 min (80 atoms, 5×5×5 k-mesh) on 16 vCPUs (Intel Xeon), summing to 84 min.", "r²SCAN single point (20 atoms, 108 k-points): 20 s on 4 vCPUs (Intel Xeon).", "Together these used 33 vCPU-hours.", "Its runs, timed or not, include those on the perfect crystal."]}}